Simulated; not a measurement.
{"formula": "LuTa3O9", "space_group": "P2_1/m", "property": "dielectric response", "method": {"name": "r²SCAN perturbation theory, at 0 K", "program": "dft", "known_error": "In our tests against measurements, in r²SCAN, electronic permittivities under 5, in transition metals' compounds, were typically 10% off (4 crystals)."}, "notes": ["The indices and the reflectance, at normal incidence, hold well below the gap and above the vibrations, and the polarisability is by Clausius and Mossotti's relation. A single permittivity is a mean over directions, and the single index and the reflectance follow from the mean electronic permittivity. The principal indices are listed lowest first, and the birefringence is their spread.", "Tensors have x along a and y in the plane of a and b, and a Born tensor is that of the atom at its site's listed position, with a row for each direction of the field. An element's sites are numbered in the structure's order.", "The listed frequencies are harmonic, at Γ and transverse, with each degenerate set given once, and a negative one is imaginary. Stability away from Γ wasn't calculated.", "The values leave out spin–orbit coupling.", "The remaining notes are on the crystal's structure and ground state.", "In a wide-gap oxide of Ti, V, Nb, Ta, Mo or W, the gap in r²SCAN is typically 0 to 15% below the measured edge of absorption, by our tests."], "caution": "The crystal's structure or ground state is in some doubt; see the notes after the results.", "values": {"static_permittivity": null, "electronic_permittivity": 4.91, "ionic_permittivity": null, "refractive_index": 2.22, "principal_refractive_indices": [2.17, 2.21, 2.266], "birefringence": 0.096, "reflectance_below_the_gap": 0.143, "electronic_polarisability_Å3_per_formula_unit": 21.3, "static_permittivity_tensor": null, "electronic_permittivity_tensor": [[4.81, 0, 0.09], [0, 5.13, 0], [0.09, 0, 4.79]], "born_charges_e": [{"site": "Lu", "mean": 4.02, "tensor": [[4.75, 0, 0.47], [0, 3.79, 0], [0.22, 0, 3.52]]}, {"site": "Ta1", "mean": 8.11, "tensor": [[7.33, -1.47, -0.92], [1.63, 9.11, -0.32], [1.66, -0.05, 7.9]]}, {"site": "Ta2", "mean": 6.64, "tensor": [[6.32, 0.27, 0.46], [-1.07, 6.99, -0.4], [-0.55, -0.09, 6.62]]}, {"site": "O1", "mean": -3.23, "tensor": [[-1.44, 0, 0.23], [0, -6.87, 0], [-0.12, 0, -1.38]]}, {"site": "O2", "mean": -2.84, "tensor": [[-1.82, 0, -0.53], [0, -4.93, 0], [-0.53, 0, -1.77]]}, {"site": "O3", "mean": -2.79, "tensor": [[-2.03, 0, 0.28], [0, -5.0, 0], [0.48, 0, -1.34]]}, {"site": "O4", "mean": -2.86, "tensor": [[-3.51, 0.27, 1.63], [0.47, -1.72, 0.33], [1.44, 0.35, -3.35]]}, {"site": "O5", "mean": -2.67, "tensor": [[-2.78, 0.29, 0.36], [0.3, -2.06, -0.3], [0.7, -0.23, -3.17]]}, {"site": "O6", "mean": -2.75, "tensor": [[-3.42, -0.12, -2.22], [0, -1.26, 0.12], [-2.45, 0.08, -3.56]]}], "infrared_active_frequencies_cm-1": [-28, 63, 87, 106, 110, 130, 131, 151, 160, 162, 170, 196, 204, 219, 234, 251, 293, 302, 315, 328, 330, 352, 362, 377, 391, 406, 409, 452, 461, 480, 490, 493, 575, 586, 595, 634, 680, 825, 866], "permittivity_that_each_adds": null, "other_optical_frequencies_cm-1": [74, 92, 118, 121, 147, 149, 187, 199, 211, 232, 266, 278, 292, 293, 316, 338, 365, 375, 376, 395, 412, 429, 439, 447, 471, 490, 511, 551, 611, 617, 651, 664, 705, 863, 939, 960], "highest_polar_longitudinal_frequency_cm-1": 945}, "structure": {"cell": {"a": 5.192, "b": 7.406, "c": 8.219, "beta": 92.52}, "sites": [["Lu", "2e", 0.0325, 0.25, 0.4344], ["Ta", "2a", 0, 0, 0], ["Ta", "4f", 0.4715, 0.0079, 0.6968], ["O", "2e", 0.1049, 0.25, 0.9771], ["O", "2e", 0.3269, 0.25, 0.651], ["O", "2e", 0.4158, 0.25, 0.313], ["O", "4f", 0.1443, 0.5673, 0.7829], ["O", "4f", 0.2557, 0.5461, 0.4669], ["O", "4f", 0.3292, 0.5588, 0.1187]], "relaxed_in": "r²SCAN", "starting_structure": "a calculated one from the Materials Project"}, "ground_state": {"method": "r²SCAN", "program": "dft", "energy_above_hull_meV_per_atom": 5, "magnetic_order": "none"}, "notes_on_the_results": {"notes": ["The static permittivity is too unsure to count as a result. A vibration at Γ is imaginary, at 28i cm⁻¹, so in r²SCAN the crystal would distort, unless zero-point motion or heat holds it. The ions' response holds only at a minimum. Moving the atoms along the vibration at 28i cm⁻¹ would lower the space group to P2_1. From the electrons and the real vibrations alone, the static permittivity would be 64.4 along b, and from 27.0 to 38.2 in the plane of a and c, with a mean of 43.2.", "The lowest optical vibration's kinetic energy is 93% Ta, and the highest one's 99% O.", "By site, the lowest vibration's kinetic energy is 80% Ta1 and 13% Ta2.", "The structure's symmetry forbids piezoelectricity.", "The remaining notes are on the crystal's structure and ground state.", "Learned potentials relaxed some other structures of this formula and put them higher, and DFT didn't calculate them, so one may still be lower."]}, "run_times": {"this_property": ["r²SCAN DFPT Γ-point phonons, permittivity and Born charges with their ground state (26 atoms, 36 k-points, further k-points of its own for the field's response): 1.8 min on 16 vCPUs (AMD EPYC).", "r²SCAN DFPT Γ-point phonons with their ground state (26 atoms, 112 k-points): 3.0 min on 16 vCPUs (AMD EPYC).", "Together these used 76 vCPU-minutes."]}}